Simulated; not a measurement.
{"molecule": "TiCpBr2", "what": "The cross section and rate for the ionisation of dibromo(cyclopentadienyl)titanium by electrons, with its polarisability, in the gas", "formula": "C5H5Br2Ti", "ligands": {"Cp": "cyclopentadienyl"}, "about": "Each species is calculated as one molecule in vacuum, in its lowest form found. Molecules are chosen to fill series, and some have never been made.", "series": ["The ions of MCpBr2, in the gas", "The ions of TiBr2X, in the gas", "The ions of TiCpX2, in the gas", "The ions of TiCpBrₙ, in the gas"], "method": {"structure": "The lowest form found of the neutral, a doublet, from starts that the learned potential OrbMol-v2 proposed. It was relaxed in ωB97X-D3(BJ), in PySCF.", "cross_section": "The binary-encounter-Bethe (BEB) model of Kim and Rudd (Phys. Rev. A 50, 3954), a formula with no fitted constant, on the binding and kinetic energies of Hartree–Fock orbitals from PySCF 2.15.1. Those are in def2-TZVP. The level with the largest share (55%) of the orbital that ωB97X-D3(BJ)'s ion lacks is moved to ωB97M-V's vertical ionisation energy, as is any that lies above that, and the others keep Hartree–Fock's energies, which are often too deep. The rates depend strongly on those levels, so they're rougher than the peak. It's the total over all the ions that a collision gives, but leaves out excitation followed by autoionisation. Orbitals of like energies are listed together. Atoms beyond Ne have that basis uncontracted, and SBKJC core potentials, after Huo and Kim (Chem. Phys. Lett. 319, 576). Ionisation from those cores is left out.", "on_G₀W₀'s_levels": "The same sum, on ωB97X-D3(BJ)'s orbitals in that basis, with their binding energies from PySCF's G₀W₀ (density-fitted, by analytic continuation), and with no level moved. Each estimates a band of the photoelectron spectrum, without spin–orbit coupling, though beyond about 20 eV a real band often breaks up into satellites. Levels that DFT puts deeper than 40 eV only keep DFT's energies, and are marked so. A level's make-up is Löwdin's, in the free atoms' orbitals. Each spin has levels of its own, which only roughly stand for the ion's multiplets.", "dipole_and_polarisability": "ωB97M-V without its VV10 term, in PySCF, with all electrons in x2c-TZVPPall and diffuse functions. The polarisability is the electronic part alone, from the dipole in small static fields."}, "checks_against_measurements": ["On 1 measured peak cross section of a transition metal's compound, BEB on Hartree–Fock's levels is off by 0.30 Å² (2.0%), but that is too few to judge. BEB on G₀W₀'s levels is off by 9.7%.", "The rates, and the cross sections away from the peak, aren't checked.", "On 23 measured first photoelectron bands of transition metals' compounds (mostly closed shells), G₀W₀ is off by a mean of 0.25 eV (2.6%) and at most 0.7 eV, which passes the limit of 5% that was set beforehand. Their deeper levels aren't checked.", "On 16 measured polarisabilities (of hydrides, halides, three metallocenes and OsO4), ωB97M-V is off by a mean of 0.31 Å³ (3.6%), which passes the limit of 6% that was set beforehand, as do its trends. It had no case like this one, so this counts as unchecked."], "doubts": ["Some of these results are doubtful; see the notes after them."], "vertical_ionisation_energy_eV": {"ωB97M-V": 7.96, "PBE0-D3(BJ)": 7.74, "r²SCAN-D4": 7.49, "B2GP-PLYP-D3(BJ)": 7.39, "CCSD(T)": 7.58}, "Hartree–Fock_orbitals_[binding_eV,kinetic_eV,electrons]": [[9.7, 28.2, 2], [10.4, 32.5, 2], [11.1, 17.6, 4], [11.3, 22.2, 2], [11.4, 18.2, 2], [11.8, 42.7, 1], [12.1, 25.3, 2], [12.4, 21.2, 1], [13.7, 81.4, 1, "moved to the ionisation energy"], [15.4, 36.9, 4], [15.8, 26.9, 2], [16.1, 34.2, 4], [20.3, 26.3, 2], [21.1, 36.0, 4], [27.1, 14.6, 4], [27.3, 41.1, 4], [33.1, 38.7, 2], [49.3, 66.1, 1], [50.9, 65.2, 2], [52.4, 65.7, 2], [53.4, 65.8, 1], [80.8, 37.2, 1], [82.8, 37.2, 1], [306.7, 435.9, 10]], "BEB_cross_section_Å²": {"8 eV": 0.00232, "10 eV": 0.166, "12 eV": 1.19, "15 eV": 4.19, "20 eV": 9.01, "30 eV": 15.4, "50 eV": 20.4, "70 eV": 21.3, "100 eV": 20.5, "200 eV": 16.0, "500 eV": 9.28, "1000 eV": 5.61}, "its_peak": {"eV": 70, "Å²": 21.3}, "BEB_rate_coefficient_for_Maxwellian_electrons_m³_per_s": {"kT = 2 eV": {"value": 7e-16, "with_the_methods'_highest_and_lowest_ionisation_energies": [7e-16, 7.5e-16]}, "kT = 3 eV": {"value": 5.4e-15, "with_the_methods'_highest_and_lowest_ionisation_energies": [5.4e-15, 5.6e-15]}, "kT = 5 eV": {"value": 3.3e-14, "with_the_methods'_highest_and_lowest_ionisation_energies": [3.3e-14, 3.4e-14]}, "kT = 10 eV": {"value": 1.6e-13, "with_the_methods'_highest_and_lowest_ionisation_energies": [1.6e-13, 1.6e-13]}}, "on_G₀W₀'s_levels": {"G₀W₀_levels_[binding_eV,kinetic_eV,electrons,make-up]": [[8.2, 90.7, 1, "79% Ti 3d"], [9.4, 27.1, 2, "58% Br 4p, 38% C 2p"], [10.1, 36.6, 2, "82% C 2p"], [10.5, 18.7, 4, "91% Br 4p"], [10.7, 23.5, 2, "57% Br 4p, 37% C 2p"], [10.8, 20.0, 2, "85% Br 4p"], [11.2, 31.1, 2, "70% Br 4p"], [11.5, 22.8, 1, "83% Br 4p"], [11.6, 29.9, 1, "75% Br 4p"], [14.0, 37.3, 4, "77% C 2p"], [14.3, 26.9, 2, "86% C 2p"], [14.6, 35.2, 4, "70% C 2p, 26% H 1s"], [18.4, 26.7, 2, "55% C 2p, 29% H 1s"], [18.9, 36.8, 4, "49% C 2p, 25% C 2s"], [23.2, 14.5, 4, "91% Br 4s"], [23.4, 42.4, 4, "55% C 2s, 29% C 2p"], [27.9, 39.5, 2, "62% C 2s, 24% C 2p"], [44.0, 64.8, 2, "98% Ti 3p", "DFT's"], [45.1, 65.0, 4, "98% Ti 3p", "DFT's"], [70.0, 36.8, 2, "97% Ti 3s", "DFT's"], [280.7, 435.4, 10, "99% C 1s", "DFT's"]], "BEB_cross_section_Å²": {"10 eV": 0.185, "12 eV": 1.78, "15 eV": 5.22, "20 eV": 10.7, "30 eV": 17.9, "50 eV": 23.1, "70 eV": 23.9, "100 eV": 22.8, "200 eV": 17.7, "500 eV": 10.2, "1000 eV": 6.14}, "its_peak": {"eV": 68, "Å²": 23.9}, "BEB_rate_coefficient_for_Maxwellian_electrons_m³_per_s": {"kT = 2 eV": 8.9e-16, "kT = 3 eV": 6.7e-15, "kT = 5 eV": 4e-14, "kT = 10 eV": 1.9e-13}, "agreement": "Its first level, at 8.24 eV, is 3% above ωB97M-V's vertical ionisation energy without its spin–orbit shift. Its peak is 12% above that on Hartree–Fock's levels, and its rate at kT = 3 eV is 24% above theirs."}, "in_ωB97M-V": {"dipole_moment_D": 3.95, "mean_polarisability_Å³": 19.0}, "atoms_in_ωB97X-D3(BJ)_Å": "Ti 0.000 0.000 0.000; C 0.391 2.061 0.978; C 0.318 2.277 -0.422; C 1.385 1.573 -1.033; C 2.123 0.919 -0.014; C 1.514 1.229 1.231; H -0.301 2.450 1.726; H -0.457 2.837 -0.945; H 1.569 1.502 -2.105; H 2.994 0.279 -0.160; H 1.825 0.855 2.206; Br -0.157 -1.669 1.686; Br -1.341 -0.400 -1.926", "notes_on_the_results": {"doubts": ["ωB97M-V is 0.37 eV from CCSD(T) for the vertical ionisation energy, so the main value is unsure.", "CCSD(T) is unsure, since its triples move it by 0.63 eV for the vertical ionisation energy."]}, "run_times": ["ωB97X-D3(BJ) relaxations of a neutral species, with its vibrations, and its single points in four functionals and with spin–orbit coupling, and its ions at that structure, its Hartree–Fock orbitals and its dipole in small fields, in PySCF (13 atoms): 1,920 s on 8 vCPUs (AMD EPYC).", "ωB97X-D3(BJ) single points of a neutral and its cation, with the neutral's Hartree–Fock orbitals and G0W0 levels, in PySCF (13 atoms): 575 s on 8 vCPUs (AMD EPYC)."]}